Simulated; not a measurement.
{"formula": "Ba3Ag4Au2", "space_group": "C2/m", "property": "orbital make-up of the electronic states", "method": {"name": "r²SCAN, with Löwdin's projections of the states", "program": "our DFT code", "known_error": "In our tests on 61 crystals, our DFT code and VASP agreed within 0.05 eV on a centre and 1 point on a share nine times in ten, but another choice of orbitals often changes a share by 10 to 60% of itself, and typically moves a centre by 0.1 eV, or by 0.3 for an early metal's d and 0.7 for a metal's p."}, "notes": ["Our DFT code projects the states on free atoms' orbitals, made orthogonal by Löwdin's method, and our own script averages over energy, so counts and shares are approximate.", "A shell's centre is the mean energy of the middle 80% of its filled states, over all its element's atoms, and its marks are the means around their 10% and 90% points. Its count includes its share of the bonds, so a formally empty shell has one too.", "Energies are from the Fermi level, and states are counted down to −12 eV, or −17 for Ba 5p. A shell may have gaps between its marks, so its centre is a mean and needn't be a level. Weight in a distant band can pull a mark far out, and the centre too.", "Densities of states are of both spins, and are converged to about 5%, except beside narrow peaks and in dips. Those at the Fermi level are averaged over about 0.1 eV, so beside a steep edge they take in its tail.", "The empty d shell of Ba is projected on for the shares, and not for the counts.", "The d shell of Ba is wide enough to take in part of the neighbours' states, so its weight at the Fermi level can be too high.", "These states are calculated without spin–orbit coupling, which would split Au 5d and Ba 5p."], "caution": "Some of these results are doubtful; see the notes after them.", "values": {"filled_shells": {"Ba 5p": {"electrons_per_atom": 6.0, "centre_eV": -14.2, "lower_mark_eV": -14.3, "upper_mark_eV": -14.1}, "Ag 4d": {"electrons_per_atom": 9.9, "centre_eV": -4.96, "lower_mark_eV": -5.7, "upper_mark_eV": -3.9}, "Au 5d": {"electrons_per_atom": 9.9, "centre_eV": -4.48, "lower_mark_eV": -5.6, "upper_mark_eV": -3.7}}, "states_at_the_fermi_level_per_eV_per_atom": 0.33, "mean_states_per_eV_per_atom_in_ranges_from_the_fermi_level": {"−1.5 to 0 eV": 0.27, "−0.3 to 0 eV": 0.27, "0 to 0.3 eV": 0.49, "0 to 1.5 eV": 0.77}, "shares_at_the_fermi_level_percent": {"Ba 5d": 45, "Ag 4d": 3, "Au 5d": 2, "the rest": 50}, "states_at_the_fermi_level_per_eV_per_atom_of_its_element": {"Ba 5d": 0.45, "Ag 4d": 0.021, "Au 5d": 0.032}}, "structure": {"cell": {"a": 12.045, "b": 4.83, "c": 9.442, "beta": 106.98}, "sites": [["Ba", "2a", 0, 0, 0], ["Ba", "4i", 0.3303, 0, 0.3374], ["Ag", "4i", 0.051, 0, 0.3863], ["Ag", "4i", 0.2767, 0, 0.9439], ["Au", "4i", 0.3911, 0, 0.7242]], "relaxed_in": "r²SCAN", "starting_structure": "a calculated one from the Alexandria database"}, "ground_state": {"method": "r²SCAN", "program": "our DFT code", "energy_above_hull_meV_per_atom": 0, "magnetic_order": "none"}, "notes_on_the_results": {"notes": ["Within 1.5 eV of the Fermi level the density of states, per eV and atom and averaged over about 0.1 eV, is highest (1.20) at +1.20 eV. Within 1.5 eV of the Fermi level it is lowest (0.23) at −0.30 eV.", "The rest of the states lies in shells that aren't named, such as most elements' outer s, or in no orbital, as between the atoms. At the Fermi level it is so large that the named shells are a poor description. Most metals' empty p shells aren't projected on, so their neighbours' counts and shares take in part of that weight."]}, "run_times": {"this_property": ["Our DFT code, r²SCAN single point with density of states, 2 runs (9 atoms, 256 k-points, 1,800-point k-mesh for the density of states): 57 to 74 s each on 16 vCPUs (AMD EPYC).", "Of these, the runs added for the analysis of the shells (methods run: r²SCAN) used 15 vCPU-minutes.", "Of these, the runs added for the analysis of the Fermi level (methods run: r²SCAN) used 20 vCPU-minutes.", "A calculation may also rest on runs that weren't added for it."]}}